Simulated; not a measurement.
{"formula": "GeSi", "crystal": "ordered SiGe", "space_group": "F-43m", "property": "how much a point defect lowers the lattice thermal conductivity", "of": {"defect": "W on Ge's site", "site": "4a (0, 0, 0)", "charge": 0, "unpaired_electrons": 2, "guest's_distance_from_that_site_in_r²SCAN_Å": 0.0, "masses_amu": {"W": 183.8, "Ge": 72.6}, "1e20_per_cm3_as_percent_of_the_atoms": 0.21}, "series": ["Defects on Ge's site in ordered SiGe, at a charge of 0, as scatterers of heat", "W on Ge's site in ordered SiGe, at each charge, as a scatterer of heat", "W on Ge's site in different crystals, at a charge of 0, as a scatterer of heat"], "method": {"programs": "VASP 6.6.1 for the forces, phono3py 4.13 for three-phonon scattering and the Boltzmann equation, FourPhonon 1.3 for four-phonon scattering, and our own scripts for the sum over the three lowest branches, isotope scattering (by Tamura's formula), relaxations, force constants and T-matrix", "steps": ["The defect's spin and starting structure were taken from a separate search of ours in VASP, among several structures. By that search's energies in r²SCAN, set against HSE06's band edges, this is its stable charge for Fermi levels from 0 to 0.78 eV above the valence-band top, in a gap of 1.09 eV.", "It was relaxed in r²SCAN in supercells of 64 and 216 sites, and from r²SCAN's structure in HSE06 and in PBEsol in 64, each at that method's own lattice constants, with its spin held. Since one k-point can distort a defect in the small supercell, r²SCAN relaxed it there with 4 symmetric ones, and the force that one alone then leaves was taken out of the other two methods' relaxations. Its distances and stretching constants are given for the large supercell in r²SCAN, and for the small one in the other two. ", "In each of those, force constants were calculated for the guest and its first neighbours, and for any far-moved or spin-bearing atoms and their neighbours, by moves of ±0.02 Å, with symmetry used for equivalent atoms. In r²SCAN's small supercell that was done for the nearest 17 atoms, out to about the second neighbours, and every method takes the outer ones' part from there. HSE06 and PBEsol take the change from the small supercell to the large one from r²SCAN. Further out, to about 11 Å, the change in the force constants comes from the defect's strain and the pure crystal's third-order constants.", "Each phonon's rate of scattering is the T-matrix's, which holds to all orders for one defect in an endless crystal (after Mingo and others, 2010). It's averaged over the defect's orientations, multiplied by the concentration, and added to the phonon's other rates. A rate that is given for a frequency is a weighted mean over the phonons within about 12% of it, each scaled to it as the fourth power (or within about 20% and as the square, for the pure crystal's). So near a sharp resonance it can be far from the rate at that very frequency. Mass and bonds interfere, so their separate parts don't add up to the whole. A resonance here is a frequency at which one scattering channel's phase shift rises through an odd multiple of π/2, where that channel scatters as strongly as it can. It may be sharp or very broad, and is counted only if the shift goes on by at least 0.1π before it falls back. The shifts are found with the crystal's spectrum smoothed over about 0.2% of its highest frequency, so a resonance that needs a sharper feature of that spectrum, such as a flat band's edge, isn't counted. In 200 tests on coarser grids of frequencies and wavevectors, 96% gave the same result within 3%. In the others the lowest resonance moved by up to 60%, or was found on only one grid.", "The pure crystal was relaxed in each method, at 0 K and with no thermal expansion. HSE06's was relaxed in r²SCAN with the hybrid's change in the forces and stress added, as found in a supercell of 64 atoms.", "Its harmonic force constants come from moving each atom by ±0.02 Å, in r²SCAN in a supercell of 216 atoms. HSE06's and PBEsol's are those, plus the method's own difference from r²SCAN in 64 atoms. Each supercell has one k-point, away from Γ, and a cutoff of 420 eV. The host's Ge has its d shell in the PAW core. The dipoles' long-range part has VASP's Born charges in PBEsol, and the electronic permittivity in r²SCAN from our DFT code.", "Its third- and fourth-order constants were fitted to the forces in small, randomly shaken supercells, in r²SCAN and in PBEsol. HSE06 has no fit of its own. It takes r²SCAN's, with the third order multiplied by 1.01, the ratio of the two methods' cubic forces in one shaken supercell.", "The conductivity is the lattice's alone, with three-phonon, four-phonon and natural isotope scattering, and is a mean over directions unless one is named. Relaxation times were summed over a mesh of 29,791 wavevectors, except in the three lowest branches, which our own script summed over 6,000 distinct ones that crowd towards Γ. There the three- and four-phonon rates are interpolated, with the three-phonon ones near Γ calculated on meshes two and four times as fine. For longer waves than were calculated, both are taken to fall as the square of the frequency. What the full solution of the Boltzmann equation adds to the relaxation times' result was taken from a mesh of 9,261 wavevectors, and the tunnelling between branches was added."], "known_error": "This method missed our pass mark against measurements at 300 K. For 11 impurities that give few free carriers, r²SCAN's added thermal resistivity is typically off by a factor of 1.6, either way, where the mark was 1.5. The worst three are off by 2.5 to 3, and the conductivity itself typically by 22%. Of 21 pairs of their samples that differ clearly, 15 are in the right order. A twelfth impurity gave no result. The change in the force constants is cut off beyond the nearest atoms, in every method alike. Against r²SCAN's own forces for a frozen sound wave, on ten dopants, that put the bonds' part of the scattering off by about 10% in the middle of the acoustic band, and by a typical factor of 1.5 (2.7 at worst) at the lowest frequencies tested, either way. Against published calculations of 12 defects, r²SCAN's added resistivity is within 40% for nine. For three shallow dopants it's about two to four times smaller than theirs, which we haven't explained."}, "results": {"r²SCAN": {"mean_conductivity_at_300_K_W_per_m_K": {"pure": 128, "1e17 per cm³": 127, "1e18 per cm³": 119, "1e19 per cm³": 88.8, "1e20 per cm³": 43.2, "1e21 per cm³": 16.4}, "defects_per_cm3_that_lower_it_by": {"a tenth": 1.7e+18, "half": 3.4e+19}, "with_1e20_defects_per_cm3": {"fall_at_300_K_percent": 66, "added_thermal_resistivity_at_300_K_m_K_per_kW": 15, "conductivity_at_300_K_with_part_of_the_scattering_W_per_m_K": {"the change of mass alone": 50.9, "the change of the bonds alone": 67.3}, "other_conductivities_W_per_m_K": {"at 200 K": {"pure": 194, "with_defects": 60.4}, "at 400 K": {"pure": 95.0, "with_defects": 35.2}, "at 600 K": {"pure": 61.1, "with_defects": 26.6}, "with boundaries that limit free paths to 20 nm, at 300 K": {"pure": 10.5, "with_defects": 7.43}, "with boundaries that limit free paths to 100 nm, at 300 K": {"pure": 29.5, "with_defects": 14.4}, "with boundaries that limit free paths to 1000 nm, at 300 K": {"pure": 73.1, "with_defects": 24.0}}, "below_which_half_of_the_heat_is_carried_by_relaxation_times_at_300_K": {"frequency_THz": {"pure": 2.1}, "free_path_nm": {"pure": 780}}, "mean_scattering_rates_of_phonons_at_300_K_per_ns": {"0.5 THz": {"by_the_defects": 0.042, "by_their_mass_alone": 0.024, "by_their_bonds_alone": 0.018, "in_the_pure_crystal": 0.74}, "1 THz": {"by_the_defects": 0.81, "by_their_mass_alone": 0.5, "by_their_bonds_alone": 0.29, "in_the_pure_crystal": 1.9}, "1.5 THz": {"by_the_defects": 6.7, "by_their_mass_alone": 4.5, "by_their_bonds_alone": 1.7, "in_the_pure_crystal": 2.6}, "2 THz": {"by_the_defects": 92, "by_their_mass_alone": 53, "by_their_bonds_alone": 7.3, "in_the_pure_crystal": 4.0}, "3 THz": {"by_the_defects": 100, "by_their_mass_alone": 56, "by_their_bonds_alone": 59, "in_the_pure_crystal": 22}, "4 THz": {"by_the_defects": 63, "by_their_mass_alone": 36, "by_their_bonds_alone": 41, "in_the_pure_crystal": 33}}}, "lowest_resonance": {"frequency_THz": 2.3}, "the_guest's_neighbours": [{"to": "4 Si", "distance_Å": 2.44, "stretching_constant_eV_per_Å2": 10.2}], "Ge's_neighbours_in_the_pure_crystal": [{"to": "4 Si", "distance_Å": 2.4, "stretching_constant_eV_per_Å2": 7.3}], "principal_stiffnesses_against_moving_that_atom_alone_eV_per_Å2": {"W": [16.5, 16.5, 16.5], "Ge in the pure crystal": [12.7, 12.7, 12.7]}}, "HSE06": {"mean_conductivity_at_300_K_W_per_m_K": {"pure": 133, "1e17 per cm³": 132, "1e18 per cm³": 123, "1e19 per cm³": 91.5, "1e20 per cm³": 45.1, "1e21 per cm³": 17.3}, "defects_per_cm3_that_lower_it_by": {"a tenth": 1.5e+18, "half": 3.3e+19}, "with_1e20_defects_per_cm3": {"fall_at_300_K_percent": 66, "added_thermal_resistivity_at_300_K_m_K_per_kW": 15, "conductivity_at_300_K_with_part_of_the_scattering_W_per_m_K": {"the change of mass alone": 54.1, "the change of the bonds alone": 67.9}, "other_conductivities_W_per_m_K": {"at 200 K": {"pure": 203, "with_defects": 63.4}, "at 400 K": {"pure": 99.5, "with_defects": 36.6}, "at 600 K": {"pure": 64.4, "with_defects": 27.7}, "with boundaries that limit free paths to 20 nm, at 300 K": {"pure": 10.7, "with_defects": 7.58}, "with boundaries that limit free paths to 100 nm, at 300 K": {"pure": 30.5, "with_defects": 14.7}, "with boundaries that limit free paths to 1000 nm, at 300 K": {"pure": 75.5, "with_defects": 24.3}}, "below_which_half_of_the_heat_is_carried_by_relaxation_times_at_300_K": {"frequency_THz": {"pure": 2.2}, "free_path_nm": {"pure": 810}}, "mean_scattering_rates_of_phonons_at_300_K_per_ns": {"0.5 THz": {"by_the_defects": 0.043, "by_their_mass_alone": 0.023, "by_their_bonds_alone": 0.019, "in_the_pure_crystal": 0.68}, "1 THz": {"by_the_defects": 0.83, "by_their_mass_alone": 0.49, "by_their_bonds_alone": 0.31, "in_the_pure_crystal": 1.9}, "1.5 THz": {"by_the_defects": 7.2, "by_their_mass_alone": 4.3, "by_their_bonds_alone": 1.8, "in_the_pure_crystal": 2.6}, "2 THz": {"by_the_defects": 120, "by_their_mass_alone": 50, "by_their_bonds_alone": 7.9, "in_the_pure_crystal": 3.8}, "3 THz": {"by_the_defects": 110, "by_their_mass_alone": 57, "by_their_bonds_alone": 72, "in_the_pure_crystal": 22}, "4 THz": {"by_the_defects": 65, "by_their_mass_alone": 36, "by_their_bonds_alone": 45, "in_the_pure_crystal": 30}}}, "lowest_resonance": {"frequency_THz": 2.2}, "the_guest's_neighbours": [{"to": "4 Si", "distance_Å": 2.44, "stretching_constant_eV_per_Å2": 10.4}], "Ge's_neighbours_in_the_pure_crystal": [{"to": "4 Si", "distance_Å": 2.4, "stretching_constant_eV_per_Å2": 7.7}], "principal_stiffnesses_against_moving_that_atom_alone_eV_per_Å2": {"W": [16.4, 16.4, 16.4], "Ge in the pure crystal": [13.1, 13.1, 13.1]}}, "PBEsol": {"mean_conductivity_at_300_K_W_per_m_K": {"pure": 107, "1e17 per cm³": 106, "1e18 per cm³": 99.4, "1e19 per cm³": 74.8, "1e20 per cm³": 38.2, "1e21 per cm³": 14.8}, "defects_per_cm3_that_lower_it_by": {"a tenth": 1.5e+18, "half": 3.7e+19}, "with_1e20_defects_per_cm3": {"fall_at_300_K_percent": 64, "added_thermal_resistivity_at_300_K_m_K_per_kW": 17, "conductivity_at_300_K_with_part_of_the_scattering_W_per_m_K": {"the change of mass alone": 47.5, "the change of the bonds alone": 52.7}, "other_conductivities_W_per_m_K": {"at 200 K": {"pure": 168, "with_defects": 53.6}, "at 400 K": {"pure": 77.5, "with_defects": 30.8}, "at 600 K": {"pure": 48.1, "with_defects": 22.7}, "with boundaries that limit free paths to 20 nm, at 300 K": {"pure": 9.7, "with_defects": 6.78}, "with boundaries that limit free paths to 100 nm, at 300 K": {"pure": 26.1, "with_defects": 12.8}, "with boundaries that limit free paths to 1000 nm, at 300 K": {"pure": 61.0, "with_defects": 20.9}}, "below_which_half_of_the_heat_is_carried_by_relaxation_times_at_300_K": {"frequency_THz": {"pure": 1.9}, "free_path_nm": {"pure": 840}}, "mean_scattering_rates_of_phonons_at_300_K_per_ns": {"0.5 THz": {"by_the_defects": 0.065, "by_their_mass_alone": 0.03, "by_their_bonds_alone": 0.034, "in_the_pure_crystal": 0.9}, "1 THz": {"by_the_defects": 1.3, "by_their_mass_alone": 0.67, "by_their_bonds_alone": 0.59, "in_the_pure_crystal": 2.1}, "1.5 THz": {"by_the_defects": 15, "by_their_mass_alone": 7.6, "by_their_bonds_alone": 3.7, "in_the_pure_crystal": 2.7}, "2 THz": {"by_the_defects": 200, "by_their_mass_alone": 110, "by_their_bonds_alone": 32, "in_the_pure_crystal": 7.5}, "3 THz": {"by_the_defects": 79, "by_their_mass_alone": 32, "by_their_bonds_alone": 72, "in_the_pure_crystal": 34}, "4 THz": {"by_the_defects": 64, "by_their_mass_alone": 31, "by_their_bonds_alone": 54, "in_the_pure_crystal": 35}}}, "lowest_resonance": {"frequency_THz": 2.0}, "the_guest's_neighbours": [{"to": "4 Si", "distance_Å": 2.42, "stretching_constant_eV_per_Å2": 10.5}], "Ge's_neighbours_in_the_pure_crystal": [{"to": "4 Si", "distance_Å": 2.41, "stretching_constant_eV_per_Å2": 7.2}], "principal_stiffnesses_against_moving_that_atom_alone_eV_per_Å2": {"W": [16.4, 16.4, 16.4], "Ge in the pure crystal": [12.0, 12.0, 12.0]}}}, "agreement": "At 300 K, 1e20 of these defects per cm³ lower the mean conductivity by 66% in r²SCAN, 66% in HSE06 and 64% in PBEsol. So the methods agree closely on the added resistivity, whose largest value is 1.15 times the smallest. Beside that of the Ge that it replaces, the guest's mean stiffness is 30% higher in r²SCAN, 25% higher in HSE06 and 37% higher in PBEsol. In r²SCAN and HSE06 the change of mass alone scatters more than that of the bonds; in PBEsol the changes of mass and of the bonds scatter about equally. The lowest resonance is at 2.3 THz in r²SCAN, 2.2 THz in HSE06 and 2.0 THz in PBEsol.", "structure": {"host": {"cell_in_Å": {"r²SCAN": {"a": 5.553}, "HSE06": {"a": 5.546}, "PBEsol": {"a": 5.56}}, "sites_in_r²SCAN": [["Ge", "4a", 0.0, 0.0, 0.0], ["Si", "4c", 0.25, 0.25, 0.25]], "starting_structure": "a calculated one from the Materials Project"}, "the_guest's_place_in_r²SCAN_as_fractions_of_the_cell": [0.0, 0.0, 0.0], "nearby_atoms_in_r²SCAN_in_Å_from_the_guest_with_x_along_a_and_y_in_the_plane_of_a_and_b": [["W", 0.0, 0.0, 0.0], ["Si", 1.41, 1.41, 1.41], ["Si", -1.41, -1.41, 1.41], ["Si", -1.41, 1.41, -1.41], ["Si", 1.41, -1.41, -1.41], ["Ge", 2.79, 2.79, 0.0], ["Ge", -2.79, -2.79, 0.0], ["Ge", -2.79, 0.0, -2.79], ["Ge", 0.0, 2.79, -2.79], ["Ge", 2.79, 0.0, 2.79], ["Ge", 0.0, -2.79, 2.79], ["Ge", 2.79, -2.79, 0.0], ["Ge", 0.0, -2.79, -2.79], ["Ge", 2.79, 0.0, -2.79], ["Ge", -2.79, 2.79, 0.0], ["Ge", -2.79, 0.0, 2.79], ["Ge", 0.0, 2.79, 2.79]]}, "notes": {"on all the methods": ["These values are for this defect alone, spread at random, with no clusters or precipitates. The higher concentrations may be far more than the crystal can dissolve.", "Scattering by the defect's spin, or by its hopping between equivalent distortions, is left out.", "Spin–orbit coupling is left out.", "In r²SCAN, the added resistivity at 1e20 per cm³ changes by 1.5% without the finest mesh of wavevectors, by relaxation times, and by 2.7% if the second neighbours' own force constants come from the strain alone.", "In the small supercell, one k-point leaves a force of up to 0.16 eV/Å in r²SCAN on the structure that was relaxed with several. So the defect feels its periodic images strongly there, and the other methods' differences from r²SCAN are less sure.", "The real material's atoms are disordered, which scatters phonons strongly. This ordered model conducts much better, so a defect lowers its conductivity by a larger share.", "The pure crystal's own force constants and scattering rates were calculated once beforehand, in 105 core-hours, which the runs below leave out."], "on r²SCAN": ["Left free, it lost some of the symmetry of r²SCAN's structure in the small supercell, but gained only 1 meV by that. The single k-point lacks that symmetry too and is the likely cause, so it was relaxed again with the symmetry held, and that is the structure used."]}, "run_times": ["r²SCAN relaxation in VASP, 3 runs (64 to 216 atoms): 394 to 2,766 s each on 32 vCPUs (AMD EPYC, Intel Xeon).", "r²SCAN relaxation in VASP (64 atoms): 98 s on 16 vCPUs (Intel Xeon).", "r²SCAN force constants in VASP (64 atoms): 1,101 s on 16 vCPUs (AMD EPYC).", "the change in the force constants, and the supercell's stability, 4 runs: 2 to 3 s each on 4 vCPUs (AMD EPYC, Intel Xeon).", "r²SCAN force constants in VASP, 2 runs (216 atoms): 2,271 to 2,804 s each on 32 vCPUs (AMD EPYC, Intel Xeon).", "the change in the force constants, matched between the supercells, 3 runs: 1 to 2 s each on 4 vCPUs (Intel Xeon).", "the T-matrix, and the Boltzmann equation in phono3py, 3 runs: 348 to 429 s each on 16 vCPUs (AMD EPYC).", "the scattering's phase shifts, for any resonances, 3 runs: 67 to 99 s each on 16 vCPUs (AMD EPYC, Intel Xeon).", "HSE06 relaxation in VASP (64 atoms): 545 s on 16 vCPUs (Intel Xeon).", "HSE06 single point, with the orbitals' phases, in VASP (64 atoms): 391 s on 16 vCPUs (AMD EPYC).", "HSE06 force constants in VASP, 2 runs (64 atoms): 1,467 to 1,525 s each on 16 vCPUs (AMD EPYC).", "PBEsol relaxation in VASP (64 atoms): 134 s on 16 vCPUs (AMD EPYC).", "PBEsol force constants in VASP (64 atoms): 748 s on 16 vCPUs (AMD EPYC)."]}